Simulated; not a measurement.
{"formula": "SrNH", "space_group": "Pnma", "property": "point defect", "of": {"defect": "O on N's site"}, "method": {"name": "HSE06 supercell at one k-point, with the atoms held where r²SCAN left them after a search in PBEsol, and corrected for its size", "program": "VASP 6.6.1, with our DFT code for the band gap and the permittivities, and pydefect 0.10.1 for the correction"}, "notes": ["Charges from +1 to −1 were calculated, in a supercell of 72 atoms whose images lie 10.2 Å apart. There, at one mean-value k-point, away from Γ, VASP relaxed eleven defect structures with PBEsol, and then, with r²SCAN, the best at each charge that the defect held. A relaxation stops, often at its first step in the second functional, once it is predicted to gain under 4 meV more in the first or 8 meV in the second, and that gain is counted. One that runs out of steps may have up to 50 meV left. The size correction (after Kumagai and Oba) uses a static permittivity of 18 to 45 by axis.", "Only the nearest neighbours are listed, so longer bonds may be left out.", "The remaining notes are on the crystal's structure and ground state.", "The gap in r²SCAN is typically 20 to 30% too narrow, by our tests."], "caution": "Some of these results are doubtful; see the notes after them.", "values": {"host_band_gap_eV": 3.17, "stable_charges": [1, -1], "transition_levels": [{"charges": "+1/-1", "above_valence_band_eV": 2.18, "below_conduction_band_eV": 1.0}]}, "structure": {"cell": {"a": 7.535, "b": 3.945, "c": 5.6}, "sites": [["Sr", "4c", 0.1472, 0.25, 0.1918], ["N", "4c", 0.1156, 0.25, 0.7371], ["H", "4c", 0.018, 0.25, 0.6084]], "relaxed_in": "r²SCAN", "starting_structure": "a calculated one from the Materials Project"}, "ground_state": {"method": "r²SCAN", "program": "our DFT code", "energy_above_hull_meV_per_atom": 0, "magnetic_order": "none"}, "notes_on_the_results": {"notes": ["VASP then ran HSE06 on four of the defect's structures and on the perfect cell, with the atoms held. Those are the states that were stable in r²SCAN or might become so, and the hybrid hasn't tested any other charge. The valence-band top is the perfect cell's highest level, moved by r²SCAN's step from its k-point to the true top, and the gap of 3.2 eV is HSE06's by our DFT code.", "As the Fermi level rises through the gap, the defect's charge goes from +1 to −1. (+1/−1) lies 2.18 eV above the valence-band top and 1.00 eV below the conduction-band bottom. It takes more than one electron at once (negative U), and there the charge 0 lies 0.72 eV higher.", "Counting from the valence-band top, the study from r²SCAN's energies, in the same gap, has (+1/−1) at 2.06 eV.", "At a charge of +1, it has 1 H at 0.97 Å, where N had 1 H at 1.03 Å. At a charge of −1, it has 3 Sr at 2.37 to 2.47 Å and 2 H at 2.50 to 2.75 Å, where N had 1 H at 1.03 Å and 1 Sr at 2.56 Å, and lies 0.5 Å off the site, and 3 H atoms have moved 0.8 to 1.0 Å off their sites.", "HSE06 often makes so wide a gap too narrow, by a few tenths of an eV or, in the widest, by over 2 eV, so levels may lie further from one edge or both than is given, and one just inside the true gap may be missed.", "The remaining notes are on the crystal's structure and ground state.", "Learned potentials relaxed some other structures of this formula and put them higher, and DFT didn't calculate them, so one may still be lower."], "on_the_method": {"known_error": "Twenty donors' levels were 0.13 eV from measured ones on average, but the eight deeper than 0.1 eV were 0.3 off and the worst 1.2."}}, "run_times": {"this_property": ["Our DFT code, r²SCAN single point (12 atoms, 48 k-points): 6 s on 4 vCPUs (Intel Xeon).", "Our DFT code, HSE06 single point with band energies (12 atoms, 64 k-points, bands at 1 k-point): 32 s on 16 vCPUs (AMD EPYC).", "Our DFT code, r²SCAN single point with band energies (12 atoms, 108 k-points, bands at 4 k-points): 8 s on 4 vCPUs (Intel Xeon).", "Our DFT code, r²SCAN DFPT Γ-point phonons, permittivity and Born charges with their ground state (12 atoms, 96 k-points, further k-points of its own for the field's response): 24 s on 16 vCPUs (AMD EPYC).", "pydefect, finite-size charge corrections, 19 runs: 2 to 5 s each on 4 vCPUs, summing to 68 s.", "Its runs, timed or not, include those on the perfect crystal, and the semilocal search for the defect's structures."]}}